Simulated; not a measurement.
{"formula": "NaCl", "space_group": "Fm-3m", "property": "the gap and the moments in a hybrid functional", "method": {"name": "a hybrid functional, starting from the crystal as relaxed in r²SCAN", "program": "dft", "settings": {"hybrid": "B3LYP"}, "run_in": "B3LYP", "as_run": ["The DFT code calculated the crystal as relaxed in r²SCAN, with no atom moved, in B3LYP, which has 20% exact exchange at every range, with parameters fitted to molecules."], "in_general": "Bands and any moments are made self-consistent in the hybrid from the ground state's magnetic order, with atoms held and without spin–orbit coupling. The less a crystal screens, the more exact exchange it needs. In our tests against 125 nonmagnetic solids' measured gaps, HSE06 was mostly nearer where PBE0 gave under 5 eV, which averaged 0.5 too wide. PBE0 was nearer above. Beyond 6.5 eV both fell short. The DFT code gives the levels and the moments, and our own scripts find the band edges among them."}, "notes": ["The DFT code calculated the crystal as relaxed in r²SCAN, with no atom moved, in B3LYP, which has 20% exact exchange at every range, with parameters fitted to molecules."], "values": {"band_gap_by_B3LYP_in_eV": 6.87}, "structure": {"cell": {"a": 5.606}, "sites": [["Na", "4a", 0, 0, 0], ["Cl", "4b", 0.5, 0.5, 0.5]], "relaxed_in": "r²SCAN", "starting_structure": "a measured one from the Crystallography Open Database"}, "notes_on_the_results": {"notes": ["Band gap (B3LYP): 6.87 eV, direct, at Γ. r²SCAN's own gap is 5.97 eV, and direct."]}, "run_times": {"this_calculation": ["B3LYP single point with band energies (2 atoms, 5×5×5 k-mesh, bands at 1 k-point): 3 s on 16 vCPUs (Intel Xeon)."]}}